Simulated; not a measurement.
{"formula": "Zr3TaV8", "space_group": "R3m", "property": "relaxed structure and formation energy", "method": {"name": "r²SCAN", "program": "dft", "known_error": "On magnetic metals in our tests, it missed measured formation enthalpies by 0.08 eV per atom and volumes by 2% on average. Its competing phases and elements may have used any of our builds. Put on one zero, their energies agreed within 0.13 meV per atom in nine of ten, but about one magnetic run in fifty ended in another state."}, "notes": ["A learned potential took the relaxation's first steps, and DFT finished it. No distortion of lower symmetry was looked for, except any that an order of spins or orbitals brings, so the crystal may be unstable against one.", "The values with spin–orbit coupling rest on a further run, with no atom moved and the spins started along c. All the others leave it out.", "The hull is built from a list of measured and predicted phases of these elements, in the same method. Most of those were relaxed by a learned potential and then loosely by DFT, which in a few left the potential's cell as it was.", "In our tests the cohesive energies of 22 transition metals missed by 0.4 eV per atom on average, and a compound carries its elements' errors in proportion.", "The states at the Fermi level are averaged over about 0.1 eV.", "A label such as Zr1 counts that element's sites, in the structure's order.", "The formation energy is relative to ω-Zr (lower in r²SCAN than its usual form), bcc Ta and bcc V.", "Our list of phases has no other structure of this formula, so none was compared.", "r²SCAN can give a metal moments that are too large, or that the real one lacks, and can choose the wrong order."], "caution": "Some of these results are doubtful; see the notes after them.", "structure": {"cell": {"a": 5.177, "c": 25.469}, "sites": [["Zr", "3a", 0, 0, 0], ["Zr", "3a", 0, 0, 0.1253], ["Zr", "3a", 0, 0, 0.5034], ["Ta", "3a", 0, 0, 0.6263], ["V", "3a", 0, 0, 0.3137], ["V", "3a", 0, 0, 0.8144], ["V", "9b", 0.1649, 0.8351, 0.9], ["V", "9b", 0.1693, 0.8307, 0.3938]], "relaxed_in": "r²SCAN", "before_relaxation": {"source": "a calculated one from the Alexandria database", "space_group": "R3m", "cell": {"a": 5.141, "c": 25.535}, "sites": [["Zr", "3a", 0, 0, 0], ["Zr", "3a", 0, 0, 0.126], ["Zr", "3a", 0, 0, 0.5026], ["Ta", "3a", 0, 0, 0.6263], ["V", "3a", 0, 0, 0.3129], ["V", "3a", 0, 0, 0.8149], ["V", "9b", 0.1653, 0.8347, 0.8995], ["V", "9b", 0.1686, 0.8314, 0.3943]]}}, "values": {"formation_energy_eV_per_atom": 0.038, "energy_above_hull_meV_per_atom": 73, "cohesive_energy_eV_per_atom": 5.16, "band_gap_eV": 0.0, "states_at_fermi_level_per_eV_per_atom": 1.51, "unenhanced_sommerfeld_coefficient_mJ_per_K2_per_mol_of_atoms": 3.57, "density_g_per_cm3": 7.26, "volume_Å3_per_atom": 16.42, "magnetic_order": "ferrimagnetic", "kind_of_order_is_decided_in_this_method": false, "net_moment_μB_per_formula_unit": 2.74, "formation_energy_with_spin_orbit_eV_per_atom": 0.037, "band_gap_with_spin_orbit_eV": 0.0, "states_at_fermi_level_with_spin_orbit_per_eV_per_atom": 1.5, "dimensions_of_bonding": 3, "is_polar": true, "nearest_neighbours_Å": {"V–V": 2.54, "Zr–V": 2.95, "Ta–V": 2.96}, "neighbours": {"Zr1": "12 V (3 at 2.95, 6 at 3.01 and 3 at 3.03 Å), 3 Ta at 3.16 Å and 1 Zr at 3.19 Å", "Zr2": "12 V (3 at 3.04, 6 at 3.07 and 3 at 3.14 Å) and 4 Zr (1 at 3.19 and 3 at 3.20 Å)", "Zr3": "12 V (3 at 3.04, 6 at 3.05 and 3 at 3.18 Å), 1 Ta at 3.13 Å and 3 Zr at 3.20 Å", "Ta": "12 V (3 at 2.96, 6 at 3.00 and 3 at 3.04 Å) and 4 Zr (1 at 3.13 and 3 at 3.16 Å)", "V1": "6 V at 2.54 Å, 3 Zr at 3.03 Å and 3 Ta at 3.04 Å [icosahedron]", "V2": "6 V (3 at 2.64 and 3 at 2.66 Å) and 6 Zr at 3.04 Å [icosahedron]", "V3": "6 V at 2.54 to 2.64 Å, 4 Zr (1 at 2.95, 2 at 3.05 and 1 at 3.14 Å) and 2 Ta at 3.00 Å [icosahedron]", "V4": "6 V at 2.54 to 2.66 Å, 1 Ta at 2.96 Å and 5 Zr (2 at 3.01, 2 at 3.07 and 1 at 3.18 Å) [icosahedron]"}, "lowest_mixture_of_other_formulas": [{"formula": "V", "share_of_atoms": 0.5}, {"formula": "TaV2", "space_group": "P6_3/mmc", "share_of_atoms": 0.25, "formation_energy_eV_per_atom": -0.136, "structure_is_by_analogy": true}, {"formula": "Zr", "share_of_atoms": 0.25}], "energy_above_that_mixture_meV_per_atom": 73}, "notes_on_the_results": {"notes": ["The TaV₂ in the mixture lies 15 meV per atom below a measured form, which is in space group Fd-3m (COD 1527465).", "The magnetic order is undecided, since the lowest states are too close to rank with confidence."]}, "run_times": {"relaxation_and_ground_state": ["The learned potential PET-OMat, first guess at the structure, which DFT may not use (12 atoms): 10 s on 4 vCPUs (AMD EPYC).", "r²SCAN single point, 3 runs (12 atoms, spin-polarised): from 96 s (49 k-points) to 7.0 min (196 k-points, light settings) on 4 vCPUs (AMD EPYC), summing to 15 min.", "r²SCAN single point, 5 runs (12 atoms, 196 k-points, spin-polarised, light settings): 73 s to 5.0 min each on 16 vCPUs (AMD EPYC), summing to 15 min.", "r²SCAN relaxation, 3 runs (spin-polarised): from 34 s (12 atoms, 242 k-points, 6 steps) to 87 s (12 atoms, 196 k-points, 8 steps) on 16 vCPUs (AMD EPYC), summing to 2.8 min.", "r²SCAN single point, 7 runs (12 atoms, 196 k-points, light settings): from 17 s to 2.7 min (spin-polarised) on 4 vCPUs (AMD EPYC), summing to 7.9 min.", "r²SCAN single point, 38 runs (spin-polarised): from 22 s to 2.5 min (both of those: 12 atoms, 196 k-points, light settings) on 16 vCPUs (AMD EPYC), summing to 33 min.", "r²SCAN single point with band energies (12 atoms, 512 k-points, bands at 150 k-points, spin-polarised): 47 s on 16 vCPUs (AMD EPYC).", "r²SCAN single point with density of states (12 atoms, 108 k-points, 864-point k-mesh for the density of states, spin-polarised): 20 s on 16 vCPUs (AMD EPYC).", "r²SCAN+SOC single point with density of states (12 atoms, 108 k-points, 864-point k-mesh for the density of states): 65 s on 16 vCPUs (AMD EPYC).", "Together these used 16 vCPU-hours."]}}